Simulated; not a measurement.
{"film": "amorphous Zn₂SiO₄", "guest": "V", "charge": "+3", "method": "Plane-wave PAW DFT in our DFT code, at Γ, in fixed periodic cells with one added atom of the guest. Many starts were proposed by a learned potential, and r²SCAN found every structure here, with a cutoff of 330 eV, coarse grids and a held total spin. Energies are single points at those structures, with a free spin and the program's search for lower electronic states, in r²SCAN, r²SCAN+rVV10 and PBEsol at 570 eV, and in HSE06 and DD-PBE0 at 510 eV. (The cutoffs are smooth, and the program's warnings quote their upper ends, 10% higher.) Another method may prefer another site, spin or path than r²SCAN's. DD-PBE0 is PBE0 with 1/ε∞ of exact exchange, here 0.32. A full shell with a wide gap was tested for a magnetic state only in r²SCAN. There is no spin–orbit coupling, and no thermal or zero-point term. A cell's highest filled and lowest empty Kohn–Sham levels are given where they lie at the guest, shifted for its images, which can put them outside the gap.", "cells": "The film is modelled by 5 periodic cells, with no surface, which were chosen from 8 for a low energy and a wide gap. They were quenched from the melt, with springs to keep hot anions from pairing: 5 by the learned potential NEP89, under 1 GPa, at a median of about 8 K/ps. The learned potential PET-MAD-S 1.6 then annealed each briefly and kept whichever of 320 or more local disturbances lowered it, and r²SCAN+rVV10 relaxed it to zero stress. This record uses 2 of them.", "check_against_measurements": "This film and charge haven't been checked. In the method's main check, which it missed, singly charged ions' barriers in SiO₂ and As₂Se₃ were about a quarter too low. Six looser comparisons were from 56% too low to 31% too high, and four disputed or doubtful measurements were missed by factors of 2 to 9.", "known_errors": "Cells' barriers scatter by a median 21% of their mean. A missed chain leaves a barrier too high, and a missed site too low. Searched twice as hard from another seed, 11 barriers under 2.8 eV moved by a mean of 7% (37% at worst). Higher ones are usually too high: 11 moved by a mean of 12% (39% at worst), mostly downwards. The RPA, at r²SCAN's structures, differed from 113 full shells' barriers by a mean of 4%, and VASP's r²SCAN from 14 barriers by 1%. In cells four times as large, 9 barriers at charge +1 moved by a mean of 1.4%, and 3 other saddles weren't found again. Real films have rarer and deeper traps, and other defects, than a few small cells do.", "film_alone": {"atoms_in_a_cell": {"O": 64, "Si": 16, "Zn": 32}, "density_g_per_cm3": 4.56, "r²SCAN_permittivity_at_Γ_as_a_median_of_three_cells": {"static": 9.92, "optical": 3.15}, "gap_at_Γ_eV": {"r²SCAN": 2.85, "r²SCAN+rVV10": 2.79, "PBEsol": 2.27, "HSE06": 4.15, "DD-PBE0": 5.62}}, "definitions": "A cell's barrier is the highest top on the lowest chain of hops found that takes the guest from its lowest site to a site at least 10 Å away, and counts from the lowest site. The search, in r²SCAN, pulled the guest from the low sites in many directions, ran elastic bands between some of them, converged the saddles that mattered, and relaxed to both sides of each. The other methods were run only at the first site and r²SCAN's one or two highest tops, so they can miss their own highest. It's that atom's own barrier, with no field and no other defect. The charge is the whole cell's, and the barrier has no correction for its images. The film's strain energy is that of its atoms as they stand, with the guest taken away, over the untouched film. Its lasting change compares the last site with the first, each emptied and relaxed. Two of the film's atoms count as bonded up to 0.33 Å over their covalent radii's sum, unless both are Si, Ge, B or P and they share two or more N, O or C neighbours. A bond is listed as broken or made only if their distance also changes by over 0.5 Å, and a metal's contacts with metals, Si or Ge aren't listed.", "this_charge's_mean_energy_over_the_stablest_at_mid-gap_eV": {"r²SCAN": 0.0, "HSE06": 0.0}, "mean_barrier_eV": {"r²SCAN": 3.75, "r²SCAN+rVV10": 3.76, "PBEsol": 3.54, "HSE06": 3.89, "DD-PBE0": 3.97}, "methods_spread_percent_of_r²SCAN's": 11, "methods_agree_on_the_cells'_order": true, "rates": {"about": "log₁₀ of the rate a second of such a move, from each method's mean barrier, with an assumed prefactor of 10¹³ a second, no field, and the film and the charge unchanged. An error of 0.2 eV is 1.5 powers of ten at 400 °C.", "100 °C": {"r²SCAN": -37.6, "r²SCAN+rVV10": -37.8, "PBEsol": -34.8, "HSE06": -39.5, "DD-PBE0": -40.6, "r²SCAN's_slowest_and_fastest_cells": [-37.7, -37.5]}, "400 °C": {"r²SCAN": -15.1, "r²SCAN+rVV10": -15.2, "PBEsol": -13.5, "HSE06": -16.1, "DD-PBE0": -16.7, "r²SCAN's_slowest_and_fastest_cells": [-15.1, -15.0]}}, "by_cell": {"cell 1": {"search": "6 paths that a learned potential proposed, 537 pulls (16 of them drawing together atoms of the film that had lost a bond) and 15 bands met 360 sites and 68 converged saddles, in 30,711 force calls, of which the last 7,751 gained little or nothing.", "barrier_eV": {"r²SCAN": 3.74, "r²SCAN+rVV10": 3.76, "PBEsol": 3.44, "HSE06": 3.84, "DD-PBE0": 3.88}, "r²SCAN": {"lowest_site": {"film's_bonds_changed": {"broken": {"Zn–O": 33, "Si–O": 2}, "made": {"Zn–O": 27, "Si–O": 2}}, "neighbours_Å": "O 1.88, O 1.90, O 1.99, O 2.02, O 2.09", "guest's_Bader_charge_e": 1.94, "cell's_moment_μB": 2.0, "guest's_Hirshfeld_moment_μB": 1.8, "highest_filled_level": {"over_the_film's_valence_edge_eV": 1.04, "share_on_the_guest": 0.77}, "film's_strain_energy_eV": 6.2}, "highest_top": {"distance_from_the_lowest_site_Å": 7.2, "film's_bonds_changed_since_then": {"broken": {"Zn–O": 12, "Si–O": 2}, "made": {"Zn–O": 12, "Si–O": 2}}, "neighbours_Å": "O 1.78, O 1.90, O 2.08, O 2.19, O 2.37, O 2.55", "guest's_Bader_charge_e": 1.84, "cell's_moment_μB": 2.0, "guest's_Hirshfeld_moment_μB": 1.77, "highest_filled_level": {"over_the_film's_valence_edge_eV": 0.6, "share_on_the_guest": 0.72}, "film's_strain_energy_eV": 8.28, "atoms_within_3.6_Å_of_the_guest_xyz": "O -1.71 0.45 0.21; O 0.56 -0.76 1.65; O 1.69 -0.67 -1.01; O -0.60 -1.66 -1.30; O 0.03 0.64 -2.28; Si 0.54 -0.92 -2.19; O 1.14 2.11 0.86; Zn 2.29 0.44 1.28; Zn -2.67 -1.10 0.73; Zn -2.05 2.26 -0.08; Si -0.45 -0.70 2.98; O -0.55 2.96 -1.13; Si 0.92 3.06 -0.49; Zn 2.98 0.66 -1.46; O -1.93 -1.25 2.59; O -0.34 0.88 3.41"}, "hops": [{"neighbours_at_the_top_Å": "O 1.91, O 1.91, O 1.92, O 1.96, O 2.49", "neighbours_there_Å": "O 1.85, O 1.93, O 1.96, O 1.99, O 2.09", "guest_moves_Å": 3.0, "film's_largest_move_Å": 3.7, "lesser_sites_passed": 3}, {"top_is": "the highest point of a pull or a band, as no saddle converged", "neighbours_at_the_top_Å": "O 1.87, O 1.89, O 1.97, O 2.19, O 2.24, Zn 2.44, O 2.73", "neighbours_there_Å": "O 1.92, O 1.93, O 2.00, O 2.04, O 2.11", "guest_moves_Å": 1.0, "film's_largest_move_Å": 1.5, "lesser_sites_passed": 1}, {"neighbours_at_the_top_Å": "O 1.83, O 1.87, O 2.03, O 2.04, O 2.70", "neighbours_there_Å": "O 1.89, O 1.92, O 2.00, O 2.03, O 2.18", "guest_moves_Å": 3.8, "film's_largest_move_Å": 3.7, "lesser_sites_passed": 9}, {"top_is": "the highest point of a pull or a band, as no saddle converged", "neighbours_at_the_top_Å": "O 1.78, O 1.90, O 2.08, O 2.19, O 2.37, O 2.55", "neighbours_there_Å": "O 1.86, O 1.96, O 1.99, O 2.09, O 2.14, O 2.65", "guest_moves_Å": 3.0, "film's_largest_move_Å": 3.3, "lesser_sites_passed": 4}, {"top_is": "the highest point of a pull or a band, as no saddle converged", "neighbours_at_the_top_Å": "O 1.82, O 2.01, O 2.12, O 2.18, O 2.18, O 2.30, Si 2.41", "neighbours_there_Å": "O 1.79, O 1.87, O 1.94, O 2.03, O 2.07", "guest_moves_Å": 3.1, "film's_largest_move_Å": 2.2, "lesser_sites_passed": 4}, {"top_is": "the highest point of a pull or a band, as no saddle converged", "neighbours_at_the_top_Å": "O 1.84, O 1.86, O 1.89, O 1.97, O 2.70", "neighbours_there_Å": "O 1.87, O 1.87, O 1.93, O 2.08, O 2.08, O 2.56", "guest_moves_Å": 1.8, "film's_largest_move_Å": 1.9, "lesser_sites_passed": 2}], "film's_bonds_changed_at_the_end": {"broken": {"Zn–O": 20, "Si–O": 1}, "made": {"Zn–O": 23, "Si–O": 2}}, "lasting_change_in_the_film_eV": -0.69}}, "cell 2": {"search": "16 paths that a learned potential proposed, 1106 pulls and 30 bands met 628 sites and 98 converged saddles, in 52,978 force calls, of which the last 9,256 gained little or nothing. It had gone on from a lower site that was found after it first ended.", "barrier_eV": {"r²SCAN": 3.75, "r²SCAN+rVV10": 3.75, "PBEsol": 3.65, "HSE06": 3.94, "DD-PBE0": 4.06}, "r²SCAN": {"lowest_site": {"film's_bonds_changed": {"broken": {"Zn–O": 45}, "made": {"Zn–O": 38, "Si–O": 1}}, "neighbours_Å": "O 1.95, O 2.03, O 2.06, O 2.07, O 2.07, O 2.63", "guest's_Bader_charge_e": 1.97, "cell's_moment_μB": 2.0, "guest's_Hirshfeld_moment_μB": 1.85, "highest_filled_level": {"over_the_film's_valence_edge_eV": 0.07, "share_on_the_guest": 0.77}, "lowest_empty_level": {"over_the_film's_valence_edge_eV": 1.51, "share_on_the_guest": 0.8}, "film's_strain_energy_eV": 4.48}, "highest_top": {"distance_from_the_lowest_site_Å": 9.8, "film's_bonds_changed_since_then": {"broken": {"Zn–O": 25, "Si–O": 1}, "made": {"Zn–O": 26}}, "neighbours_Å": "O 1.86, O 1.89, O 1.98, O 2.35", "guest's_Bader_charge_e": 1.92, "cell's_moment_μB": 2.0, "guest's_Hirshfeld_moment_μB": 1.85, "highest_filled_level": {"over_the_film's_valence_edge_eV": -0.21, "share_on_the_guest": 0.73}, "film's_strain_energy_eV": 6.26, "atoms_within_3.6_Å_of_the_guest_xyz": "O -0.53 -0.51 1.71; O 1.78 0.50 -0.36; O -1.23 0.06 -1.55; O -0.42 2.30 0.17; O -0.37 -2.79 -0.52; Zn -0.41 2.21 -1.82; O -2.80 0.78 0.42; Si -2.79 -0.11 -0.91; Zn 0.07 1.31 2.66; Zn 2.14 0.56 -2.33; O 1.30 -1.82 -2.35; Si -1.39 -1.66 2.62; O 0.71 1.39 -3.16; O -3.04 -1.68 -0.64; Zn 2.75 2.27 -0.45; O 1.93 0.64 2.97"}, "hops": [{"top_eV": 3.45, "neighbours_at_the_top_Å": "O 1.81, O 1.87, O 1.93, O 2.16, O 2.46", "next_site_eV": 0.31, "neighbours_there_Å": "O 1.84, O 1.92, O 1.92, O 1.94", "guest_moves_Å": 2.9, "film's_largest_move_Å": 4.8, "lesser_sites_passed": 1}, {"top_eV": 2.58, "top_is": "the highest point of a pull or a band, as no saddle converged", "neighbours_at_the_top_Å": "O 1.83, O 1.84, O 1.87, O 2.37", "next_site_eV": 0.53, "neighbours_there_Å": "O 1.85, O 1.87, O 1.92, O 1.94", "guest_moves_Å": 0.1, "film's_largest_move_Å": 1.0, "lesser_sites_passed": 4}, {"top_eV": 3.75, "top_is": "the highest point of a pull or a band, as no saddle converged", "next_site_eV": 0.57, "neighbours_there_Å": "O 1.91, O 1.96, O 1.97, O 2.02, O 2.15", "guest_moves_Å": 3.5, "film's_largest_move_Å": 3.0, "lesser_sites_passed": 4}, {"top_eV": 3.28, "neighbours_at_the_top_Å": "O 1.76, O 1.82, O 1.95, O 2.61", "next_site_eV": 0.43, "neighbours_there_Å": "O 1.94, O 1.96, O 1.96, O 1.98, O 2.42", "guest_moves_Å": 3.4, "film's_largest_move_Å": 3.6, "lesser_sites_passed": 3}, {"top_eV": 3.16, "top_is": "the highest point of a pull or a band, as no saddle converged", "neighbours_at_the_top_Å": "O 1.80, O 1.89, O 2.04, O 2.12", "next_site_eV": 1.71, "neighbours_there_Å": "O 1.86, O 1.97, O 2.14, O 2.18, O 2.25", "guest_moves_Å": 1.0, "film's_largest_move_Å": 1.7, "lesser_sites_passed": 2}, {"top_eV": 3.75, "neighbours_at_the_top_Å": "O 1.86, O 1.89, O 1.98, O 2.35", "next_site_eV": 3.26, "neighbours_there_Å": "O 1.79, O 1.99, O 2.06, O 2.17, O 2.22", "guest_moves_Å": 3.6, "film's_largest_move_Å": 2.4, "lesser_sites_passed": 2}], "film's_bonds_changed_at_the_end": {"broken": {"Zn–O": 25, "Si–O": 1}, "made": {"Zn–O": 24}}, "lasting_change_in_the_film_eV": 0.63}}}, "doubts": ["Some of these results are doubtful; see the notes after them."], "notes_on_the_results": {"doubts": ["The highest top in cell 1 is the highest point of a pull or a band, as no saddle converged, so it's rough."]}, "run_times": ["further relaxations at one charge, in r²SCAN at the searches' cutoff, in our DFT code, 2 runs (113 atoms): 165 to 184 s each on one H100.", "a stretch of the search for hops, in r²SCAN at the searches' cutoff, in our DFT code, 11 runs (113 atoms): 479 to 4,225 s each on one H100.", "searches for saddles and their ends with a learned potential, and not DFT, 6 runs (113 atoms): 411 to 810 s each on one shared H100.", "saddles from proposed paths, in r²SCAN at the searches' cutoff, in our DFT code, 3 runs (113 atoms): 190 to 372 s each on one H100.", "bands that could complete a lower chain, in r²SCAN at the searches' cutoff, in our DFT code, 3 runs (113 atoms): 55 to 93 s each on one H100.", "single points in r²SCAN, with the search for lower states, in our DFT code, 9 runs (112 to 113 atoms): 149 to 1,246 s each on 8 vCPUs (AMD EPYC 9755).", "single points in r²SCAN, then r²SCAN+rVV10, then PBEsol, with the search for lower states, in our DFT code, 6 runs (113 atoms): 281 to 394 s each on 8 vCPUs (AMD EPYC 9755).", "single points in HSE06, then DD-PBE0, with the search for lower states, in our DFT code, 6 runs (113 atoms): 33 to 41 s each on one H100.", "relaxations of the film with the guest taken out, in r²SCAN at the searches' cutoff, in our DFT code, 3 runs (112 atoms): 421 to 572 s each on 4 vCPUs (AMD EPYC 9755)."]}